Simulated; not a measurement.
{"formula": "YCrIrO6", "space_group": "P-31c", "property": "effective masses", "method": {"name": "r²SCAN+U without spin–orbit coupling or phonons, as the bare bands' conductivity masses, averaged over each edge's carriers at 300 K", "program": "The DFT code and BoltzTraP2 26.3.1"}, "notes": ["A carrier's mass is the harmonic mean over directions.", "The distance to the next band is the least at one k-point, among the states within 0.1 eV of the edge.", "Spin–orbit coupling on its heavy atoms can change the masses markedly.", "The moments are held in their order, which a real crystal may have lost at 300 K. Another order, even of nearly the same energy, can halve or double a heavy mass.", "Values are capped at 50 mₑ. A heavier mass is only rough, and the interpolation's noise can make it far too light.", "These masses can depend strongly on the U, and with the same U two codes differed by a quarter in one of our tests. Real carriers in such a crystal may hop as small polarons, which are left out.", "Coordinates of k are in the reciprocal axes of the conventional cell.", "The remaining notes are on the crystal's structure and ground state.", "The magnetic orders were compared without spin–orbit coupling, which is strong on Ir, and can change which is lowest.", "r²SCAN+U can choose the wrong magnetic order, or give one to a crystal that really has none."], "caution": "Some of these results are doubtful; see the notes after them.", "values": {"electron_mass_mₑ": 8.0, "electron_masses_by_direction_mₑ": {"in the ab plane": 5.5, "along c": "over 50"}, "electron_density_of_states_mass_mₑ": 5.6, "effective_density_of_conduction_states_at_300_K_per_cm3": 3.4e+20, "conduction_bottom_at": "Γ", "distance_to_the_next_conduction_band_of_its_spin_eV": 0.17, "hole_mass_mₑ": 3.3, "hole_masses_by_direction_mₑ": {"in the ab plane": 3.3, "along c": 3.3}, "hole_density_of_states_mass_mₑ": 4.4, "effective_density_of_valence_states_at_300_K_per_cm3": 2.3e+20, "valence_top_at": "near k = (0.67, −0.33, 0.04)", "distance_to_the_next_valence_band_of_its_spin_eV": 0.01}, "structure": {"cell": {"a": 5.083, "c": 9.688}, "sites": [["Y", "2b", 0, 0, 0], ["Cr", "2c", "1/3", "2/3", 0.25], ["Ir", "2d", "2/3", "1/3", 0.25], ["O", "12i", 0.0027, 0.3631, 0.6405]], "relaxed_in": "r²SCAN+U (U = 1 eV on Cr)", "starting_structure": "a calculated one from the Open Quantum Materials Database"}, "ground_state": {"method": "r²SCAN+U", "program": "dft", "energy_above_hull_meV_per_atom": 46, "magnetic_order": "antiferromagnetic"}, "notes_on_the_results": {"notes": ["Electrons, whose edge lies at Γ: 5.51 mₑ in the ab plane and 81 along c, with a harmonic mean of 7.99. Their density-of-states mass, with all bands and valleys, is 5.65 mₑ. At the edge's own wavevector, the next band of its spin lies 0.26 eV higher. Among the states within 0.1 eV of the edge, that vertical distance falls to about 0.17 eV.", "The gap of these bands, 0.54 eV, is well under HSE06's, 1.35, but HSE06 can overstate the gaps of such compounds, so either may be the nearer.", "The real crystal may be a metal, without these band edges.", "The remaining notes are on the crystal's structure and ground state.", "The crystal has moments on Ir, which has no U, and in our tests on such compounds the gap in r²SCAN+U was typically a third of HSE06's."], "on_the_method": {"known_error": "We have no test on magnets or on bands as narrow as its electrons' and holes', whose masses depend strongly on the functional and the U, and whose real carriers often hop as small polarons."}}, "run_times": {"this_property": ["r²SCAN+U single point with band energies, 6 runs (18 atoms, 256 k-points, spin-polarised): from 16 s (bands at 1 k-point) to 89 s (bands at 320 k-points) on 16 vCPUs (AMD EPYC), summing to 4.5 min.", "BoltzTraP2, band interpolation and Boltzmann transport (18 atoms, 12 bands, 140 irreducible k-points): 8 s on 4 vCPUs (Intel Xeon).", "Together these used 73 vCPU-minutes."]}}